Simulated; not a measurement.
{"formula": "S", "space_group": "Fddd", "property": "electric field gradients and quadrupole couplings", "method": {"name": "r²SCAN+rVV10", "program": "dft", "known_error": "In our tests on 74 crystals, 83 quadrupole couplings of various elements lay typically 10% from the measured ones, and within 25% four times in five, though small ones can be far off."}, "notes": ["The gradients are for atoms at rest. Vzz is the tensor's principal value of largest size. A coupling is the size of eQVzz/h, for the isotope's tabulated quadrupole moment Q (Stone, IAEA, INDC(NDS)-0833, 2021). A site's number counts its element's sites in the structure's order.", "The remaining notes are on the crystal's structure and ground state.", "In a crystal of molecules, the gap in r²SCAN+rVV10 was typically 35 to 45% narrower than by G₀W₀ in our tests."], "values": {"sites": {"S1": {"Vzz_1e21_V_per_m2": -25.8, "asymmetry": 0.55, "Vzz_axis": "at 85° to its shortest bond (to S)", "isotope": "33S", "quadrupole_coupling_size_MHz": 43.2, "highest_NQR_line_MHz": 22.7}, "S2": {"Vzz_1e21_V_per_m2": -25.7, "asymmetry": 0.55, "Vzz_axis": "at 86° to its shortest bond (to S)", "isotope": "33S", "quadrupole_coupling_size_MHz": 43.1, "highest_NQR_line_MHz": 22.6}, "S3": {"Vzz_1e21_V_per_m2": -25.7, "asymmetry": 0.56, "Vzz_axis": "at 85° to its shortest bond (to S)", "isotope": "33S", "quadrupole_coupling_size_MHz": 43.1, "highest_NQR_line_MHz": 22.6}, "S4": {"Vzz_1e21_V_per_m2": -25.8, "asymmetry": 0.56, "Vzz_axis": "at 85° to its shortest bond (to S)", "isotope": "33S", "quadrupole_coupling_size_MHz": 43.2, "highest_NQR_line_MHz": 22.7}}}, "structure": {"origin_choice": 2, "cell": {"a": 10.345, "b": 12.696, "c": 24.438}, "sites": [["S", "32h", 0.0337, 0.2839, 0.4241], ["S", "32h", 0.0354, 0.0899, 0.8801], ["S", "32h", 0.0444, 0.2664, 0.0031], ["S", "32h", 0.1052, 0.0458, 0.6997]], "relaxed_in": "r²SCAN+rVV10", "starting_structure": "a measured one from the Crystallography Open Database"}, "ground_state": {"method": "r²SCAN+rVV10", "program": "dft", "energy_above_hull_meV_per_atom": 0, "magnetic_order": "none"}, "notes_on_the_results": {"notes": ["By Löwdin's projections, S1's p orbital along the axis of Vzz holds 1.82 electrons, and the two across it 1.14 each on average; S3's p orbital along the axis of Vzz holds 1.82 electrons, and the two across it 1.14 each on average; S4's p orbital along the axis of Vzz holds 1.82 electrons, and the two across it 1.13 each on average. These counts move charge from anions to cations, so they compare only between sites with like neighbours, and to about 0.03 electron. In our tests such counts followed large changes of a gradient, but not always those of about 10%."]}, "run_times": {"this_property": ["r²SCAN+rVV10 single point with electric field gradients (32 atoms, 63 k-points): 14 s on 16 vCPUs (AMD EPYC).", "r²SCAN+rVV10 single point (32 atoms, 63 k-points): 24 s on 16 vCPUs (AMD EPYC).", "Together these used 10 vCPU-minutes."]}}